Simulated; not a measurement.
{"formula": "Zr2V3Co", "space_group": "Amm2", "property": "plasma frequency and Fermi velocity", "method": {"name": "r²SCAN", "program": "The DFT code and BoltzTraP2 26.3.1", "known_error": "In our tests on 28 metals, its plasma frequencies missed the measured ones by 13% in the median and were mostly too high, most of all in the magnets Fe and FeSn, at 1.7 and 2.6 times the measured."}, "notes": ["BoltzTraP2 interpolated the bands from 475 irreducible k-points. The sums over the Fermi surface are at 300 K, without spin–orbit coupling. The plasma frequency is Drude's, unscreened. All electrons are taken to have one mean free path λ, which isn't calculated. Correlations that make electrons heavier are left out.", "These are the figures of the magnetic order that is given, and can change much with that order.", "The remaining notes are on the crystal's structure and ground state.", "r²SCAN puts the magnetic metals Cr, Fe and Co too low in energy beside many of their compounds, so one that has been made can seem unstable, most of all where that element is among its competing phases."], "caution": "The crystal's structure or ground state is in some doubt; see the notes after the results.", "values": {"plasma_frequency_eV": 1.98, "rms_fermi_velocity_1e5_m_per_s": 1.66, "resistivity_times_mean_free_path_1e-16_ohm_m2": 22.2, "lowest_plasma_frequency_eV": 1.61, "highest_plasma_frequency_eV": 2.19, "resistivity_times_mean_free_path_along_best_axis_1e-16_ohm_m2": 18.5, "resistivity_times_mean_free_path_along_worst_axis_1e-16_ohm_m2": 32.8, "spin_polarisation_of_current_percent": 28}, "structure": {"cell": {"a": 8.314, "b": 5.245, "c": 8.709}, "sites": [["Zr", "4c", 0.1944, 0, 0], ["Zr", "4c", 0.3224, 0, 0.3325], ["V", "2a", 0, 0, 0.5051], ["V", "2b", 0.5, 0, 0.8579], ["V", "4c", 0.2669, 0, 0.6675], ["V", "4d", 0, 0.2512, 0.2512], ["Co", "4e", 0.5, 0.2498, 0.5884]], "relaxed_in": "r²SCAN", "starting_structure": "a calculated one, made by putting other elements into a structure from the Materials Project or the Crystallography Open Database and relaxing it with the learned potential PET-OMat"}, "ground_state": {"method": "r²SCAN", "program": "dft", "energy_above_hull_meV_per_atom": 32, "magnetic_order": "ferrimagnetic", "kind_of_order_is_decided_in_this_method": false}, "notes_on_the_results": {"notes": ["The plasma frequency is 2.19 eV along c, 2.10 along b and 1.61 along a, with a root mean square of 1.98.", "The resistivity times λ is 18.5 × 10⁻¹⁶ Ω m² along c, 19.8 along b and 32.8 along a, with a harmonic mean of 22.2.", "The mean plasma frequency is 1.59 eV for the majority spin and 1.19 eV for the minority spin, which add in squares. In these sums the two spins have 0.48 and 0.38 states per eV and atom, with root-mean-square velocities of 1.78 and 1.50 × 10⁵ m/s. With one relaxation time, the current's spin polarisation is 28%, in favour of the majority spin.", "The remaining notes are on the crystal's structure and ground state.", "Another structure of this formula, one built by analogy with a form of Zr₂V₃Fe, in space group R-3m, lies 20 meV per atom below the crystal.", "DFT often gives a metal weak moments that the real one lacks, so this one's may not be real."]}, "run_times": {"this_property": ["r²SCAN single point with band energies, 5 runs (12 atoms, 480 k-points, spin-polarised): from 53 s (bands at 78 k-points) to 2.8 min (bands at 475 k-points) on 16 vCPUs, summing to 10 min.", "BoltzTraP2, band interpolation and Boltzmann transport, 3 runs (12 atoms, 20 bands): from 5 s (78 irreducible k-points) to 6 s (475 irreducible k-points) on 4 vCPUs (Intel Xeon), summing to 16 s.", "Together these used 2.8 vCPU-hours."]}}